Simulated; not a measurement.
{"formula": "W5O11(PO4)2", "space_group": "P2_1", "property": "orbital make-up of the electronic states", "method": {"name": "r²SCAN+U (U = 3 eV on W), with Löwdin's projections of the states", "program": "our DFT code", "known_error": "In our tests on eleven compounds of Cr to Ni, VASP's U, which acts on other orbitals than our DFT code's, gave the d states 1 to 9 points more of the valence edge, in one made the lowest empty state another band's, and moved the d states' centre up by up to 0.4 eV and the anion's p down by up to 0.6 in the five where those were compared, while another choice of orbitals often changes a share by 10 to 60% of itself."}, "notes": ["Our DFT code projects the states on free atoms' orbitals, made orthogonal by Löwdin's method, and our own script averages over energy, so counts and shares are approximate.", "A shell's centre is the mean energy of the middle 80% of its filled states, over all its element's atoms, and its marks are the means around their 10% and 90% points. Its count includes its share of the bonds, so a formally empty shell has one too.", "What a shell has below the lowest energy that is counted, as in the 2s bands of N, O and F, is left out, so its count can be short.", "Energies are from the Fermi level, and states are counted down to −12 eV. A shell may have gaps between its marks, so its centre is a mean and needn't be a level. Weight in a distant band can pull a mark far out, and the centre too.", "The U lowers the filled states of the shell that it acts on and raises the empty ones, so these figures depend on its size.", "Densities of states are of both spins, and are converged to about 5%, except beside narrow peaks and in dips. Those at the Fermi level are averaged over about 0.1 eV, so beside a steep edge they take in its tail.", "The rest of the states lies in shells that aren't named, such as most elements' outer s, or in no orbital, as between the atoms. Most metals' empty p shells aren't projected on, so their neighbours' counts and shares take in part of that weight.", "These states are calculated without spin–orbit coupling, which would split W 5d.", "The remaining notes are on the crystal's structure and ground state.", "The magnetic orders were compared without spin–orbit coupling, which is strong on W, and can change which is lowest.", "r²SCAN+U can choose the wrong magnetic order, or give one to a crystal that really has none.", "A U can give moments to a compound with one d electron that really has none, as it does the metal SrVO₃, and VO₂, whose ions really pair."], "caution": "The crystal's structure or ground state is in some doubt; see the notes after the results.", "structure": {"cell": {"a": 6.596, "b": 5.308, "c": 20.656, "beta": 96.08}, "sites": [["W", "2a", 0.0277, 0, 0.1112], ["W", "2a", 0.0397, 0.4858, 0.6084], ["W", "2a", 0.3222, 0.9972, 0.9647], ["W", "2a", 0.3505, 0.9841, 0.5376], ["W", "2a", 0.3888, 0.497, 0.1834], ["P", "2a", 0.2477, 0.4752, 0.3407], ["P", "2a", 0.2891, 0.5072, 0.765], ["O", "2a", 0.1129, 0.4986, 0.8077], ["O", "2a", 0.1123, 0.6901, 0.3595], ["O", "2a", 0.1227, 0.7766, 0.9194], ["O", "2a", 0.1477, 0.2189, 0.3489], ["O", "2a", 0.1468, 0.9872, 0.4652], ["O", "2a", 0.1624, 0.2766, 0.9277], ["O", "2a", 0.1774, 0.9989, 0.0399], ["O", "2a", 0.1794, 0.7585, 0.5827], ["O", "2a", 0.1951, 0.7202, 0.15], ["O", "2a", 0.2022, 0.4758, 0.6939], ["O", "2a", 0.2126, 0.2641, 0.5745], ["O", "2a", 0.2323, 0.2246, 0.1584], ["O", "2a", 0.2817, 0.5072, 0.2693], ["O", "2a", 0.3967, 0.7621, 0.772], ["O", "2a", 0.4367, 0.2908, 0.7823], ["O", "2a", 0.4533, 0.4846, 0.3824], ["O", "2a", 0.47, 0.9953, 0.8873], ["O", "2a", 0.4792, 0.719, 0.9959], ["O", "2a", 0.4834, 0.7081, 0.5038]], "relaxed_in": "r²SCAN+U (U = 3 eV on W)", "starting_structure": "a measured one from the Crystallography Open Database"}, "values": {"filled_shells": {"W 5d": {"electrons_per_atom": 3.1, "centre_eV": -6.46, "lower_mark_eV": -9.2, "upper_mark_eV": -2.2}, "P 3p": {"electrons_per_atom": 1.0, "centre_eV": -7.68, "lower_mark_eV": -9.4, "upper_mark_eV": -4.5}, "O 2p": {"electrons_per_atom": 4.9, "centre_eV": -5.22, "lower_mark_eV": -8.7, "upper_mark_eV": -2.9}}, "states_at_the_fermi_level_per_eV_per_atom": 0.066, "mean_states_per_eV_per_atom_in_ranges_from_the_fermi_level": {"−1.5 to 0 eV": 0.051, "−0.3 to 0 eV": 0.075, "0 to 0.3 eV": 0.09, "0 to 1.5 eV": 0.19}, "shares_at_the_fermi_level_percent": {"W 5d": 76, "O 2p": 22, "P 3p": 1, "the rest": 2}, "states_at_the_fermi_level_per_eV_per_atom_of_its_element": {"W 5d": 0.26, "P 3p": 0.004, "O 2p": 0.02}}, "ground_state": {"method": "r²SCAN+U", "program": "our DFT code", "energy_above_hull_meV_per_atom": 0, "magnetic_order": "ferrimagnetic", "kind_of_order_is_decided_in_this_method": false}, "notes_on_the_results": {"notes": ["Within 1.5 eV of the Fermi level the density of states, per eV and atom and averaged over about 0.1 eV, is highest (0.40) at the upper end of that range. Unaveraged, it is under 0.002, as in a gap or a very light band, from about −2.29 to −1.04 eV.", "The remaining notes are on the crystal's structure and ground state.", "The magnetic order is undecided, since the lowest states are too close to rank with confidence.", "The electrons with a U may settle in several states, and this is the lowest that a search found in this cell.", "The ground state's Fermi level lies about 1.0 eV above a gap of about 1.3 eV, with 4 electrons between them for every 52 atoms.", "The crystal comes out as a metal with its U, which suits insulators: a U favours moments, and an order of charges or orbitals that would open a gap can be missed."]}, "run_times": {"this_property": ["Our DFT code, r²SCAN+U single point with density of states (52 atoms, 126 k-points, 520-point k-mesh for the density of states, spin-polarised): 23 min on 16 vCPUs (AMD EPYC).", "Our DFT code, r²SCAN+U single point with density of states (52 atoms, 240 k-points, 520-point k-mesh for the density of states, spin-polarised): 16 min on 32 vCPUs (AMD EPYC).", "Together these used 15 vCPU-hours."]}}